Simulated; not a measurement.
{"formula": "CdSnP2", "space_group": "I-42d", "property": "the electronic and static permittivities, Born charges and optical vibrations at Γ", "method": {"name": "the dielectric response, starting from the crystal as relaxed in HSEsol", "program": "our DFT code", "run_in": "HSEsol", "by_quantity": ["birefringence: HSEsol, of the electrons alone, at long wavelengths; in size", "refractive index: HSEsol, of the electrons alone, at long wavelengths"], "in_general": "Perturbation theory gives the electronic permittivity and, except in most magnets, the Born charges. Where it can't take the ground state's functional, another stands in. Harmonic vibrations give the ions' part. Against measurements, r²SCAN's electronic permittivity was typically 5% off (HSE06's 2%), at worst 31% high or 66% low, and the top frequency 3%. Across 120 crystals, r²SCAN's static permittivity was typically 4% off below 20, and 21% above. Our DFT code gives the electrons' response and force constants. A repeat uses VASP. Our own scripts take slopes where runs give only forces or Berry phases, impose symmetry and sum rules, find the modes, and apply Gonze and Lee's formulas.", "caveats": ["Our DFT code calculated the response to a field and the vibrations at Γ by perturbation theory in HSEsol, for the relaxed crystal. The force constants come from a coarser k-mesh than usual, and are corrected by the change that r²SCAN shows between the two. The field's k-mesh was a little too coarse. So the response is corrected by two thirds of the change that r²SCAN shows from that mesh to a converged one, since HSE06's electronic permittivity changed by about that share in our tests."]}, "values": {"electronic_permittivity": 9.85, "static_permittivity": 12.3, "refractive_index": 3.138, "birefringence": 0.033, "lowest_optical_vibration_at_Γ_in_cm⁻¹": 62, "highest_vibration_at_Γ_without_the_longitudinal_shift_in_cm⁻¹": 361, "highest_vibration_at_Γ_with_the_longitudinal_shift_in_cm⁻¹": 372}, "structure": {"cell": {"a": 5.874, "c": 11.49}, "sites": [["Cd", "4a", 0, 0, 0], ["Sn", "4b", 0, 0, 0.5], ["P", "8d", 0.2573, 0.25, 0.125]], "relaxed_in": "HSEsol", "starting_structure": "a calculated one from the Materials Project"}, "notes_on_the_results": {"notes": ["Our DFT code calculated the response to a field and the vibrations at Γ by perturbation theory in HSEsol, for the relaxed crystal. The force constants come from a coarser k-mesh than usual, and are corrected by the change that r²SCAN shows between the two. The field's k-mesh was a little too coarse. So the response is corrected by two thirds of the change that r²SCAN shows from that mesh to a converged one, since HSE06's electronic permittivity changed by about that share in our tests. Uncorrected, its mean is 9.59.", "Electronic permittivity ε∞, with the ions held: 9.78 in the plane of a and b and 9.99 along c, with a mean of 9.85. Well below the gap and above the vibrations, the mean gives a refractive index of 3.138, and the birefringence is 0.033, with the higher index for a field along c.", "Born charges in e, as means over directions: Cd +1.99, Sn +2.62, P −2.30.", "Static permittivity, with the ions free and the cell held: 12.2 in the plane of a and b and 12.4 along c, with a mean of 12.3. Of the 2.41 that the ions add to the mean, 0.73 comes from the vibration at 321 cm⁻¹ (kinetic energy 79% P and 18% Sn), 0.67 from that at 285 cm⁻¹ (82% P and 12% Cd) and 0.58 from that at 287 cm⁻¹ (85% P and 13% Cd). The lowest vibration that adds 0.1 or more is at 151 cm⁻¹ (50% Sn and 47% Cd), and adds 0.12. The polar vibrations' mean frequency, weighted by what each adds and taken over inverse squares, is 283 cm⁻¹. That leaves out those under 151 cm⁻¹, which together add only 0.03.", "Optical vibrations at Γ, without the longitudinal shift, in cm⁻¹: 62* (×2), 79*, 81, 99* (×2), 151* (×2), 178, 285*, 287* (×2), 293, 307, 321* (×2), 340, 348, 350* (×2), 361*. Those marked * are infrared-active. The lowest one's kinetic energy is 71% Cd, 16% Sn and 13% P, and the highest one's 88% P and 12% Sn. With the field that a long polar wave brings, the highest frequency in any direction is 372 cm⁻¹."]}, "run_times": {"this_calculation": ["Our DFT code, HSEsol DFPT Γ-point phonons with their ground state (8 atoms, 32 k-points): 5.4 min on 16 vCPUs (AMD EPYC).", "Our DFT code, r²SCAN DFPT Γ-point phonons with their ground state (8 atoms, 32 k-points): 1.7 min on 4 vCPUs (AMD EPYC).", "Our DFT code, r²SCAN DFPT Γ-point phonons with their ground state (8 atoms, 147 k-points): 88 s on 16 vCPUs (AMD EPYC).", "Our DFT code, HSEsol single point (8 atoms, 36 k-points): 21 s on 16 vCPUs (AMD EPYC).", "Our DFT code, HSEsol DFPT permittivity and Born charges with their ground state (8 atoms, 36 k-points): 6.1 min on 16 vCPUs (AMD EPYC).", "Our DFT code, HSEsol DFPT permittivity and Born charges with their ground state (8 atoms, 147 k-points): 46 min on 32 vCPUs (Intel Xeon).", "Our DFT code, r²SCAN DFPT permittivity and Born charges with their ground state (8 atoms, 36 k-points): 68 s on 4 vCPUs (AMD EPYC).", "Our DFT code, r²SCAN DFPT permittivity and Born charges with their ground state, 3 runs (8 atoms): from 80 s (147 k-points) to 15 min (432 k-points, 1,512-point non-uniform k-mesh for the field's response in a reduced basis) on 16 vCPUs, summing to 19 min.", "Together these used 33 vCPU-hours."]}}